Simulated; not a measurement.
{"formula": "CrH2Br6", "space_group": "C2/c", "property": "refractive index and optical absorption", "method": {"name": "r²SCAN+U+rVV10 by independent particles, moved to HSE06's gap, without excitons, local fields, phonons or spin–orbit coupling", "program": "dft", "known_error": "We have no test on magnets, and in our tests on 54 other crystals with direct gaps over 1.2 eV, it missed the refractive index measured below the gap by 3% on average."}, "notes": ["Those differ slightly, which adds to the error of any difference between the runs, and can by itself fail a check.", "In a magnet one shift for all transitions is crude, and those within an ion's own shell, which colour many such crystals, are missing. Local fields would lower the index and the absorption most for light polarised perpendicular to its chains.", "The onsets share the error of HSE06's gap. In our tests on 44 magnetic insulators of 3d metals, HSE06 missed the measured gap, mostly an edge of absorption, by 0.7 eV on average, and was usually too wide.", "The remaining notes are on the crystal's structure and ground state.", "In our tests on five chlorides and bromides, the gap in r²SCAN with a U was up to 1.5 eV too narrow.", "r²SCAN+U+rVV10 can choose the wrong magnetic order, or give one to a crystal that really has none."], "caution": "Some of these results are doubtful; see the notes after them.", "values": {"refractive_index_at_long_wavelengths": 2.04, "electronic_permittivity": 4.17, "refractive_index_at_589_nm": 2.28, "refractive_index_at_589_nm_by_polarisation": {"along b": 2.09, "at 28° from c": 2.17, "at 16° from a": 2.57}, "birefringence_at_long_wavelengths": 0.194, "birefringence_at_589_nm": 0.481, "abbe_number": null, "onset_of_direct_absorption_at_1_per_μm_eV": 1.76, "onset_above_band_gap_eV": 0.07, "onset_of_direct_absorption_at_10_per_μm_eV": 2.54, "direct_absorption_at_589_nm_per_μm": 6.0, "efficiency_of_an_ideal_solar_cell_0.5_μm_thick_by_direct_absorption_percent": 26.5}, "structure": {"cell": {"a": 12.979, "b": 11.839, "c": 6.323, "beta": 77.42}, "sites": [["Cr", "4e", 0, 0.0761, 0.25], ["H", "8f", 0.1442, 0.4763, 0.6443], ["Br", "8f", 0.1136, 0.0686, 0.8735], ["Br", "8f", 0.097, 0.2457, 0.3277], ["Br", "8f", 0.1378, 0.4025, 0.8283]], "relaxed_in": "r²SCAN+U+rVV10 (U = 1 eV on Cr)", "starting_structure": "a calculated one from the Alexandria database"}, "ground_state": {"method": "r²SCAN+U+rVV10", "program": "dft", "energy_above_hull_meV_per_atom": 94, "magnetic_order": "antiferromagnetic", "kind_of_order_is_decided_in_this_method": false}, "notes_on_the_results": {"notes": ["Every transition is moved up by 0.82 eV, which makes the least direct gap 1.73 eV, as in HSE06. The band gap in HSE06 is 1.69 eV, and without phonons nothing is absorbed between the two.", "The transition across r²SCAN+U+rVV10's least direct gap is forbidden or nearly so: its Kane energy 2|p|²/m is under 0.01 eV. The first transition at that point whose mean Kane energy is 1 eV or more lies 3.00 eV higher.", "The polarisations' onsets lie close together: their spread, from where one reaches 1 per μm to where all do, is 0.02 eV.", "Up to 9 eV, the mean ε₂, smoothed by 0.1 eV, has 5 peaks, of which the lowest in energy and the most prominent are 2.3 at 2.6 eV, 2.1 at 3.7 eV, 3.1 at 4.7 eV and 3.4 at 7.9 eV.", "Light of 589 nm lies above the direct gap, so the index there is the real part of a complex one, which we haven't tested and which can change fast with the wavelength. The mean index rises by 0.0585 from 656 to 486 nm, for an Abbe number of 21.8, which doesn't count, since the crystal absorbs at or near those wavelengths.", "The mean indices, the absorption, its onsets and the efficiency are from n and k averaged over the three principal polarisations, whose permittivities are the eigenvalues of the complex tensor. The electronic permittivity is the mean of those eigenvalues in the static limit, and so needn't be the mean index squared. At 589 nm the three polarisations have indices of 2.09, 2.21 and 2.54, and coefficients 4πk/λ of 2.8, 2.7 and 12 per μm. The principal polarisations aren't all linear here, so their indices differ from those of linear ones, which give the birefringence. Where the polarisations differ much, a real film or powder can be far from their mean, depending on its grains' size and orientation.", "Sunlight (AM1.5G) offers 22.9 mA/cm² above the band gap of 1.69 eV, of which a film 500 nm thick on a mirror, with no reflection at its front, absorbs 20.8. With only the radiative loss of a perfect absorber with that gap, a film's efficiency would be 26.5%.", "The remaining notes are on the crystal's structure and ground state.", "The crystal's relaxation moved far from the starting structure.", "The magnetic order is undecided, since the lowest states are too close to rank with confidence.", "The gap depends on the order: in r²SCAN+U+rVV10 and on the same k-points, another state, with a net moment of 4.0 μB per formula unit, has a gap that is 0.06 eV narrower."]}, "run_times": {"this_property": ["HSE06 single point with band energies (36 atoms, 6 k-points, bands at 7 k-points, spin-polarised): 2.5 min on 32 vCPUs (Intel Xeon).", "PBEsol+U single point (36 atoms, 4 k-points, spin-polarised): 33 s on 4 vCPUs (Intel Xeon).", "PBEsol+U single point, 5 runs (36 atoms, 4 k-points, spin-polarised): 13 to 20 s each on 16 vCPUs (Intel Xeon), summing to 83 s.", "PBEsol+U search for the lowest filling of the orbitals (36 atoms, 4 k-points, spin-polarised, light settings): 15 s on 4 vCPUs (Intel Xeon).", "HSE06 single point with band energies (36 atoms, 6 k-points, bands at 7 k-points, spin-polarised): 7.1 min on 32 vCPUs (Intel Xeon).", "r²SCAN+U+rVV10 single point with independent-particle optics, 2 runs (36 atoms, 48 k-points, spin-polarised): 5.2 min (1 k-point for the optics, 74 empty bands) and 71 min (190 empty bands, k·p interpolation between the k-points) on 16 vCPUs (Intel Xeon).", "Together these used 26 vCPU-hours."]}}